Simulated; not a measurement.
{"formula": "LaSnS", "space_group": "P4/nmm", "property": "plasma frequency and Fermi velocity", "method": {"name": "r²SCAN+rVV10", "program": "The DFT code and BoltzTraP2 26.3.1", "known_error": "In our tests on 28 metals, its plasma frequencies missed the measured ones by 13% in the median and were mostly too high, most of all in the magnets Fe and FeSn, at 1.7 and 2.6 times the measured."}, "notes": ["BoltzTraP2 interpolated the bands from 2040 irreducible k-points. The sums over the Fermi surface are at 300 K, without spin–orbit coupling. The plasma frequency is Drude's, unscreened. All electrons are taken to have one mean free path λ, which isn't calculated. Correlations that make electrons heavier are left out."], "structure": {"origin_choice": 2, "cell": {"a": 4.117, "c": 9.374}, "sites": [["La", "2c", 0.25, 0.25, 0.313], ["Sn", "2a", 0.75, 0.25, 0], ["S", "2c", 0.25, 0.25, 0.6254]], "relaxed_in": "r²SCAN+rVV10", "starting_structure": "a calculated one from the Alexandria database"}, "values": {"plasma_frequency_eV": 5.02, "rms_fermi_velocity_1e5_m_per_s": 7.64, "resistivity_times_mean_free_path_1e-16_ohm_m2": 18.3, "lowest_plasma_frequency_eV": 1.49, "highest_plasma_frequency_eV": 6.06, "resistivity_times_mean_free_path_along_best_axis_1e-16_ohm_m2": 13.1, "resistivity_times_mean_free_path_along_worst_axis_1e-16_ohm_m2": 93.0}, "ground_state": {"method": "r²SCAN+rVV10", "program": "dft", "energy_above_hull_meV_per_atom": 18, "magnetic_order": "none"}, "notes_on_the_results": {"notes": ["The plasma frequency is 6.06 eV in the ab plane and 1.49 along c, with a root mean square of 5.02. On their own k-mesh, these sums have 0.44 states per eV and atom at the Fermi level.", "The resistivity times λ is 13.1 × 10⁻¹⁶ Ω m² in the ab plane and 93.0 along c, with a harmonic mean of 18.3."]}, "run_times": {"this_property": ["r²SCAN+rVV10 single point with band energies, 2 runs (6 atoms, 294 k-points): 14 s (bands at 60 k-points) and 15 s (bands at 126 k-points) on 4 vCPUs (AMD EPYC).", "r²SCAN+rVV10 single point with band energies, 7 runs (6 atoms, 294 k-points): from 7 s (bands at 312 k-points) to 23 s (bands at 2,040 k-points) on 16 vCPUs (AMD EPYC), summing to 81 s.", "BoltzTraP2, band interpolation and Boltzmann transport, 5 runs (6 atoms, 5 bands): from 8 s (126 irreducible k-points) to 43 s (2,040 irreducible k-points) on 4 vCPUs (AMD EPYC), summing to 82 s.", "Together these used 29 vCPU-minutes."]}}